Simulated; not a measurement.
{"formula": "La2Fe2O5S2", "space_group": "C2/m", "property": "refractive index and optical absorption", "method": {"name": "r²SCAN by independent particles, moved to HSE06's gap, without excitons, local fields, phonons or spin–orbit coupling", "program": "dft", "known_error": "We have no test on magnets, and in our tests on 54 other crystals with direct gaps over 1.2 eV, it missed the refractive index measured below the gap by 3% on average."}, "notes": ["In a magnet one shift for all transitions is crude, and those within an ion's own shell, which colour many such crystals, are missing. r²SCAN misplaces the f levels of La, so the transitions from or to them are unreliable.", "The onsets share the error of HSE06's gap. In our tests on 44 magnetic insulators of 3d metals, HSE06 missed the measured gap, mostly an edge of absorption, by 0.7 eV on average, and was usually too wide.", "The remaining notes are on the crystal's structure and ground state.", "r²SCAN can choose the wrong magnetic order, or give one to a crystal that really has none."], "caution": "The crystal's structure or ground state is in some doubt; see the notes after the results.", "structure": {"cell": {"a": 5.545, "b": 5.571, "c": 12.201, "beta": 94.72}, "sites": [["La", "4i", 0.4374, 0, 0.6955], ["Fe", "4i", 0.0287, 0, 0.1442], ["O", "2a", 0, 0, 0], ["O", "8j", 0.2129, 0.2523, 0.8013], ["S", "4i", 0.0797, 0, 0.4257]], "relaxed_in": "r²SCAN", "starting_structure": "a calculated one from the Alexandria database"}, "values": {"refractive_index_at_long_wavelengths": 2.24, "electronic_permittivity": 5.04, "refractive_index_at_589_nm": 2.36, "refractive_index_at_589_nm_by_polarisation": {"along b": 2.24, "at 18° from a": 2.29, "at 13° from c": 2.53}, "birefringence_at_long_wavelengths": 0.249, "birefringence_at_589_nm": 0.29, "abbe_number": 14, "onset_of_direct_absorption_at_1_per_μm_eV": 3.3, "onset_above_band_gap_eV": 0.37, "onset_of_direct_absorption_at_10_per_μm_eV": 3.67, "direct_absorption_at_589_nm_per_μm": 0, "efficiency_of_an_ideal_solar_cell_0.5_μm_thick_by_direct_absorption_percent": 2.2}, "ground_state": {"method": "r²SCAN", "program": "dft", "energy_above_hull_meV_per_atom": 166, "magnetic_order": "antiferromagnetic"}, "notes_on_the_results": {"notes": ["Every transition is moved up by 0.87 eV, which makes the least direct gap 2.94 eV, as in HSE06. That is also its band gap, to within 0.02 eV.", "The transition across r²SCAN's least direct gap is forbidden or nearly so: its Kane energy 2|p|²/m is under 0.01 eV. The first transition at that point whose mean Kane energy is 1 eV or more lies 1.74 eV higher.", "Direct absorption that is under 1 per μm, but can still matter in a thick piece, begins at the least direct gap of 2.94 eV.", "Some polarisation reaches 1 per μm at 3.19 eV, and at 3.44 eV all of them do, a spread of 0.25 eV. The first polarisation lies along b and the last perpendicular to the ab plane, 90° apart.", "Up to 10 eV, the mean ε₂, smoothed by 0.1 eV, has peaks of 8.0 at 4.7 eV and 5.8 at 7.5 eV.", "Sunlight (AM1.5G) offers 2.3 mA/cm² above the band gap of 2.93 eV, of which a film 500 nm thick on a mirror, with no reflection at its front, absorbs 0.9. With only the radiative loss of a perfect absorber with that gap, a film's efficiency would be 2.2%.", "The remaining notes are on the crystal's structure and ground state.", "Without a U, the gap in r²SCAN of a compound with moments on an open d shell can be several times too narrow."]}, "run_times": {"this_property": ["HSE06 single point with band energies (22 atoms, 24 k-points, bands at 6 k-points, spin-polarised): 55 s on 16 vCPUs (AMD EPYC).", "r²SCAN single point with independent-particle optics (22 atoms, 120 k-points, 60-point k-mesh for the optics, 240 bands, k·p interpolation between the k-points, spin-polarised): 89 s on 16 vCPUs (AMD EPYC).", "r²SCAN single point with independent-particle optics (22 atoms, 120 k-points, 1 k-point for the optics, 102 empty bands, spin-polarised): 95 s on 16 vCPUs (AMD EPYC).", "Together these used 64 vCPU-minutes."]}}